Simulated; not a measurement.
{"formula": "PtSiP", "space_group": "Pbca", "property": "band gap", "method": {"name": "HSE06, without phonons or spin–orbit coupling, but for the values that name the coupling", "program": "dft", "known_error": "In our tests on nine compounds of Pd, Pt or Ir without moments, none an oxide, fluoride or chloride, HSE06 missed the measured gap by 0.3 eV on average, either way."}, "notes": ["The change that spin–orbit coupling makes to the gap is from HSE06 made self-consistent with it."], "structure": {"cell": {"a": 5.968, "b": 5.974, "c": 10.747}, "sites": [["Pt", "8c", 0.0041, 0.1173, 0.1173], ["Si", "8c", 0.1308, 0.2421, 0.4183], ["P", "8c", 0.1142, 0.5017, 0.1722]], "relaxed_in": "r²SCAN", "starting_structure": "a guess, made by putting other elements into another crystal's structure, and relaxing or resizing it with learned potentials"}, "values": {"band_gap_eV": 0.53, "gap_type": "direct", "valence_top_at": "Γ", "conduction_bottom_at": "Γ", "least_direct_gap_eV": 0.53, "band_gap_with_spin_orbit_eV": 0.56, "least_direct_gap_with_spin_orbit_eV": 0.56}, "ground_state": {"method": "r²SCAN", "program": "dft", "energy_above_hull_meV_per_atom": 35, "band_gap_eV": 0.23, "band_gap_with_spin_orbit_eV": 0.25, "magnetic_order": "none"}, "notes_on_the_results": {"notes": ["The coupling changes the ground state's gap by at most a third, and on average narrows its direct gaps by under a third of the least one, so the bands are taken not to be inverted by it."]}, "run_times": {"this_property": ["HSE06 single point with band energies, 2 runs (24 atoms, 75 k-points): 52 s (bands at 5 k-points) and 60 s (bands at 7 k-points) on 32 vCPUs (Intel Xeon).", "HSE06 single point with band energies, 4 runs (24 atoms): from 22 s (8 k-points, bands at 4 k-points) to 45 s (24 k-points, bands at 3 k-points) on 16 vCPUs (Intel Xeon), summing to 2.2 min.", "HSE06+SOC single point (24 atoms, 24 k-points): 3.1 min on 32 vCPUs (Intel Xeon).", "HSE06+SOC single point with band energies (24 atoms, 24 k-points, bands at 4 k-points): 4.9 min on 32 vCPUs (Intel Xeon).", "Together these used 5.9 vCPU-hours."]}}